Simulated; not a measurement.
{"formula": "C24H28Cl4N4O4Pt", "space_group": "P-1", "property": "Bader charges", "method": {"name": "r²SCAN+rVV10, with Bader's analysis of the density", "program": "our DFT code", "known_error": "In our tests on over 100 crystals, our DFT code's and VASP's mean charges of an element differed by 0.01 e in the median, and by about 0.3 e at most, in perchlorates, where our DFT code's match a calculation with all the electrons."}, "notes": ["Sites are numbered by element in the order of the structure's list, and are given only where an element's atoms differ by 0.05 e or more.", "A Bader charge is not an oxidation state: in a salt it's usually smaller, and in an alloy it also counts how the atoms share the space.", "Our own script averages the atoms' charges, and gives any maximum of the density on a bond between two like atoms of a non-metal or metalloid to those atoms.", "The values leave out spin–orbit coupling.", "The remaining notes are on the crystal's structure and ground state.", "In a crystal of molecules, the gap in r²SCAN+rVV10 was typically 35 to 45% narrower than by G₀W₀ in our tests."], "values": {"mean_charges_e": {"N": -0.96, "H": 0.1, "Pt": 1.23, "C": 0.23, "O": -0.98, "Cl": -0.45}, "charges_of_unlike_sites_e": {"N1": -1.25, "N2": -0.67, "H1": 0.03, "H2": 0.09, "H3": 0.08, "H4": 0.06, "H5": 0.02, "H6": 0.47, "H7": 0.05, "H8": 0.09, "H9": 0.06, "H10": 0.08, "H11": 0.07, "H12": 0.07, "H13": 0.09, "H14": 0.09, "C1": -0.03, "C2": -0.04, "C3": -0.02, "C4": -0.04, "C5": 1.32, "C6": 0.04, "C7": -0.04, "C8": -0.04, "C9": -0.03, "C10": -0.03, "C11": 0.67, "C12": 1.03, "O1": -0.81, "O2": -1.16}, "mean_basin_volumes_Å3": {"N": 13.6, "H": 6.3, "Pt": 13.7, "C": 10.0, "O": 15.4, "Cl": 31.1}}, "structure": {"cell": {"a": 7.868, "b": 8.378, "c": 11.394, "alpha": 88.72, "beta": 74.93, "gamma": 73.44}, "sites": [["N", "2i", 0.1535, 0.1471, 0.9168], ["N", "2i", 0.3482, 0.2829, 0.7506], ["H", "2i", -0.0089, 0.4633, 0.1293], ["H", "2i", 0.0208, 0.1014, 0.3672], ["H", "2i", 0.0997, 0.7005, 0.4543], ["H", "2i", 0.1142, 0.3966, 0.6328], ["H", "2i", 0.1427, 0.4607, 0.2201], ["H", "2i", 0.1699, 0.1457, 0.825], ["H", "2i", 0.1871, 0.5364, 0.0723], ["H", "2i", 0.194, 0.1756, 0.1365], ["H", "2i", 0.3559, -0.0005, 0.2721], ["H", "2i", 0.3467, 0.6221, 0.2326], ["H", "2i", 0.3916, 0.2443, 0.078], ["H", "2i", 0.3608, 0.4975, 0.3605], ["H", "2i", 0.4287, 0.9015, 0.6426], ["H", "2i", 0.4666, 0.5586, 0.7805], ["Pt", "1a", 0, 0, 0], ["C", "2i", 0.0473, 0.2538, 0.5066], ["C", "2i", 0.1152, 0.1423, 0.4052], ["C", "2i", 0.135, 0.4437, 0.1272], ["C", "2i", 0.1672, 0.3071, 0.5556], ["C", "2i", 0.2423, 0.234, 0.9531], ["C", "2i", 0.2473, 0.2652, 0.0793], ["C", "2i", 0.304, 0.0856, 0.3515], ["C", "2i", 0.3568, 0.2501, 0.5021], ["C", "2i", 0.4244, 0.14, 0.3987], ["C", "2i", 0.4395, 0.5449, 0.282], ["C", "2i", 0.4553, 0.3545, 0.6794], ["C", "2i", 0.4904, 0.3085, 0.5458], ["O", "2i", 0.3437, 0.3148, 0.8738], ["O", "2i", 0.3638, 0.6842, 0.5218], ["Cl", "2i", 0.1578, 0.8172, 0.83], ["Cl", "2i", 0.222, 0.862, 0.0981]], "relaxed_in": "r²SCAN+rVV10", "starting_structure": "a measured one from the Crystallography Open Database"}, "ground_state": {"method": "r²SCAN+rVV10", "program": "our DFT code", "energy_above_hull_meV_per_atom": 295, "magnetic_order": "none"}, "notes_on_the_results": {"notes": ["The basins leave out 4% of the cell, where the density is under 0.001 electrons per bohr³."]}, "run_times": {"this_property": ["Our DFT code, r²SCAN+rVV10 single point with Bader charges (65 atoms, 60 k-points): 62 s on 16 vCPUs (Intel Xeon)."]}}